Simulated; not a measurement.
{"material": "amorphous SiO₂/largely crystalline HfO₂ with an oxide layer of 75% Tc and 25% Na", "family": "dipole layers between amorphous silica and largely crystalline hafnia", "design": {"dopant": "Na", "codopant": "Tc", "share": 75}, "added_cations_1e14_per_cm2": {"Na": 1.81, "Tc": 5.44}, "method": "Learned potentials made this structure. NEP89 quenched the two films, and PET-MAD relaxed them, and then, with every mass set to 25 u, melted the middle of the stack at 5000 K, held it at 3200 K for 4.5 ps, cooled it to 1400 K in 9 ps and then to 100 K, and relaxed it. r²SCAN at 500 eV (PAW, Γ point, dipole correction) then relaxed it for up to 12 steps, towards 0.12 eV/Å. Atoms tagged 0 stayed where the potentials put them, and those tagged 2 moved as one body. The undoped stacks' and crystalline oxides' values were calculated beforehand in the DFT code, with the same PAW files. A threshold shift is the vacuum step of a blank, which is the same stack with a layer of HfO₂, less this stack's. In trials with Tc alone, no chain of bonds joined the silica to the hafnia in 8 of 11 cells. The shift of such a cell is that of two separate faces with the oxide between them, and not of a bonded gate stack.", "check_against_measurements": "This method missed its check: for six elements, differences between mean shifts were 0.32 V off, where 0.25 was allowed and predicting no change gives 0.44. That supports a large change's direction, and not its size. The other quantities are unchecked. No measured shift was compared for Na. No measured shift was compared for Tc.", "limits": "There is no silicon channel, gate metal or fixed charge, and the layer was put at the interface by hand. The potentials have no explicit long-range electrostatics. PET-MAD's energies favour large dipoles more than r²SCAN's do, so it probably exaggerates differences between layers. The slab's free faces can set its gap. The melt's height is fixed by an assumed volume for each oxide, which the added thickness mostly repeats.", "note": "This is one small glass. Its step scatters from glass to glass by 0.6 to 1.2 V, depending on the layer, so only the mean of many is a prediction. A state's shares are as the DFT code divides it among the atoms, and another division would give other shares.", "zero_of_the_shifts": "The blank only adds HfO₂ to HfO₂, which should shift nothing, yet its vacuum step lies 0.26 ± 0.05 V from that of the stack with no layer, for an unknown cause. So the zero of these shifts is unsure by about that much, and those from the blank were mostly more negative than the measured ones.", "r2SCAN": {"vacuum_step_hafnia_less_silica_eV": -0.054, "slab_gap_eV": 1.524, "highest_filled_state_shares": {"Si": 0.0, "O": 0.95, "Hf": 0.05, "Tc": 0.0, "Na": 0.0}, "lowest_empty_state_shares": {"Si": 0.0, "O": 0.48, "Hf": 0.02, "Tc": 0.49, "Na": 0.0}, "threshold_shift_V": -1.74, "largest_force_left_eV_per_angstrom": 0.415, "dopants": {"Na": {"effective_coordination_number": 4.39, "oxygen_bond_angstrom": 2.333, "share_of_its_oxygens_on_Si": 0.11, "share_of_its_oxygens_on_Hf": 0.11}, "Tc": {"effective_coordination_number": 3.95, "oxygen_bond_angstrom": 1.712, "share_of_its_oxygens_on_Si": 0.0, "share_of_its_oxygens_on_Hf": 0.38}}, "Si_O_Si_bridges": 48, "oxygens_on_one_Si": 0, "O_O_bonds": 0}, "structure_from_the_learned_potentials": {"cell_angstrom": [10.5, 10.5, 31.0], "elements": "Si O O Si O O Si O O O O O O O O O O O Si Si O Si O O O O Si Si O O Si O O Si Si O Si O Si Si O O O O Si Si O O O O O O O Si Si O O O Si Si Si O O Si O O O Si O O O Si O O O O Hf O O O O Hf O O O O Hf O O O O O O Hf O Hf O O Hf O O O O Hf Hf Hf Hf Hf O Hf Hf Hf Hf O Hf Hf Hf O Hf O O O O Hf O Hf O O O O O O O O O O Hf O O Hf O Hf O O O Tc O O O O O Tc O O Tc O O O O O Tc O O Na Tc Na O O O O O Tc O O", "tags": "001001101000110110010000100110111011001001111000011011011100100101110101111211211112112222121222212212221121211121221122111221112212122211222112111111111111111111111111111111", "positions_angstrom": [[9.808, 4.388, 5.88], [6.827, 3.411, 7.673], [9.711, 6.651, 11.961], [0.954, 9.727, 6.327], [6.502, 7.398, 5.331], [4.898, 6.739, 9.759], [2.997, 4.508, 9.042], [2.878, 5.903, 8.235], [8.609, 7.597, 9.662], [0.759, 0.532, 5.341], [5.803, 4.938, 5.883], [9.678, 7.114, 7.335], [5.366, 5.612, 12.108], [4.341, 1.072, 11.449], [9.866, 4.404, 7.494], [3.025, 8.343, 9.088], [9.668, 1.252, 11.819], [4.779, 7.23, 7.168], [6.358, 0.833, 6.315], [8.668, 0.215, 11.046], [8.28, 4.0, 5.485], [10.03, 7.358, 5.772], [0.396, 3.266, 5.387], [7.738, 0.859, 7.214], [6.314, 4.492, 9.948], [0.888, 8.255, 5.646], [6.811, 3.658, 6.077], [9.679, 7.88, 10.875], [2.42, 9.871, 11.132], [4.859, 0.7, 7.031], [10.449, 4.031, 8.935], [3.1, 7.294, 11.537], [6.073, 2.962, 12.056], [3.263, 0.778, 7.465], [5.816, 3.37, 8.902], [3.312, 4.821, 10.625], [3.914, 7.117, 8.511], [10.159, 9.804, 7.349], [5.872, 1.575, 11.2], [6.037, 6.415, 6.526], [4.265, 3.652, 8.492], [10.444, 3.838, 12.056], [5.955, 1.934, 9.616], [1.562, 3.845, 8.863], [4.166, 6.135, 11.084], [0.844, 1.93, 6.192], [7.196, 6.24, 7.685], [6.655, 10.052, 5.334], [10.175, 5.834, 5.205], [1.722, 1.897, 11.204], [9.878, 5.193, 9.923], [2.39, 1.992, 6.755], [0.722, 8.047, 10.385], [2.898, 0.857, 10.698], [7.415, 8.677, 5.728], [9.092, 9.23, 11.556], [10.046, 2.699, 9.772], [3.122, 0.945, 9.086], [9.21, 0.554, 7.861], [8.287, 7.394, 8.103], [0.159, 2.402, 11.257], [6.299, 2.237, 5.47], [8.869, 8.301, 5.084], [2.297, 8.375, 10.557], [10.222, 1.77, 7.391], [7.96, 4.813, 11.929], [7.106, 0.538, 11.448], [6.449, 4.451, 11.547], [7.6, 8.695, 7.37], [8.932, 0.296, 9.438], [2.43, 9.941, 6.995], [9.516, 5.093, 11.52], [3.738, 6.541, 15.127], [5.769, 1.054, 14.306], [5.559, 2.693, 21.518], [6.233, 9.004, 25.905], [8.149, 4.768, 21.202], [3.898, 0.4, 20.051], [2.735, 9.006, 25.907], [9.759, 0.092, 22.287], [7.415, 7.022, 20.907], [8.717, 8.263, 19.968], [8.86, 0.758, 17.837], [4.479, 6.601, 23.902], [8.424, 2.824, 21.224], [4.972, 8.422, 20.165], [4.478, 2.603, 25.479], [9.731, 6.565, 25.864], [0.981, 9.326, 24.094], [2.731, 3.752, 25.916], [2.264, 8.017, 21.25], [6.229, 1.31, 25.85], [8.592, 2.061, 15.092], [2.732, 10.441, 24.373], [0.974, 1.355, 23.894], [6.233, 10.441, 24.377], [4.477, 1.35, 23.893], [3.647, 1.198, 17.74], [9.733, 10.445, 24.38], [9.733, 9.008, 25.911], [9.807, 5.284, 22.24], [4.482, 9.324, 24.088], [7.982, 1.354, 23.897], [4.483, 7.857, 25.483], [4.615, 10.113, 18.394], [8.029, 0.966, 21.725], [0.979, 2.603, 25.484], [0.265, 4.959, 18.428], [6.226, 3.752, 25.906], [0.984, 6.353, 21.657], [5.605, 7.173, 21.62], [3.233, 7.418, 19.557], [7.984, 7.857, 25.484], [4.461, 6.0, 20.503], [6.23, 5.192, 24.383], [2.73, 5.192, 24.389], [2.357, 1.748, 19.295], [10.029, 9.768, 15.912], [0.982, 7.859, 25.489], [9.729, 1.312, 25.854], [6.18, 5.194, 22.185], [2.742, 10.469, 22.351], [8.073, 10.002, 20.319], [9.731, 5.195, 24.39], [7.985, 6.603, 23.902], [1.027, 9.76, 21.602], [1.099, 0.877, 17.482], [1.508, 5.628, 16.723], [7.982, 4.077, 24.096], [7.986, 9.326, 24.091], [2.612, 5.21, 22.252], [2.732, 6.564, 25.86], [6.215, 0.107, 22.249], [2.727, 1.31, 25.844], [0.981, 4.078, 24.102], [6.235, 6.561, 25.854], [4.209, 4.15, 21.384], [6.826, 5.74, 16.52], [4.477, 4.074, 24.091], [7.98, 2.606, 25.484], [9.729, 3.754, 25.916], [4.432, 1.072, 21.809], [2.976, 2.559, 21.169], [0.977, 6.606, 23.906], [5.593, 9.79, 16.534], [3.223, 5.558, 16.415], [7.887, 7.89, 15.308], [6.984, 4.126, 19.341], [9.562, 6.388, 17.023], [3.196, 8.791, 18.154], [9.058, 4.737, 14.582], [7.969, 6.978, 16.73], [3.37, 10.364, 14.846], [10.186, 8.879, 18.54], [5.058, 10.138, 14.866], [5.465, 8.858, 13.814], [6.251, 1.322, 19.009], [3.978, 6.088, 17.88], [9.326, 5.47, 19.685], [1.1, 0.408, 20.069], [10.21, 10.325, 17.485], [6.003, 3.143, 16.999], [1.281, 3.381, 18.888], [6.033, 6.693, 14.116], [9.618, 3.357, 15.403], [2.49, 1.784, 15.799], [10.246, 8.039, 21.262], [1.535, 6.11, 19.646], [3.619, 3.956, 16.047], [7.56, 7.942, 18.14], [9.636, 3.709, 17.14], [5.884, 2.983, 18.655], [4.289, 3.533, 19.206], [0.71, 2.957, 14.914]]}, "structure_after_r2SCAN": {"cell_angstrom": [10.5, 10.5, 31.0], "elements": "Si O O Si O O Si O O O O O O O O O O O Si Si O Si O O O O Si Si O O Si O O Si Si O Si O Si Si O O O O Si Si O O O O O O O Si Si O O O Si Si Si O O Si O O O Si O O O Si O O O O Hf O O O O Hf O O O O Hf O O O O O O Hf O Hf O O Hf O O O O Hf Hf Hf Hf Hf O Hf Hf Hf Hf O Hf Hf Hf O Hf O O O O Hf O Hf O O O O O O O O O O Hf O O Hf O Hf O O O Tc O O O O O Tc O O Tc O O O O O Tc O O Na Tc Na O O O O O Tc O O", "tags": "001001101000110110010000100110111011001001111000011011011100100101110101111211211112112222121222212212221121211121221122111221112212122211222112111111111111111111111111111111", "positions_angstrom": [[9.808, 4.388, 5.88], [6.827, 3.411, 7.673], [9.718, 6.653, 11.948], [0.954, 9.727, 6.327], [6.502, 7.398, 5.331], [4.894, 6.726, 9.756], [2.993, 4.505, 9.036], [2.878, 5.903, 8.235], [8.61, 7.597, 9.659], [0.759, 0.532, 5.341], [5.803, 4.938, 5.883], [9.678, 7.114, 7.335], [5.35, 5.588, 12.106], [4.342, 1.074, 11.438], [9.866, 4.404, 7.494], [3.03, 8.344, 9.087], [9.665, 1.261, 11.814], [4.779, 7.23, 7.168], [6.358, 0.833, 6.315], [8.675, 0.218, 11.043], [8.28, 4.0, 5.485], [10.03, 7.358, 5.772], [0.396, 3.266, 5.387], [7.738, 0.859, 7.214], [6.314, 4.489, 9.95], [0.888, 8.255, 5.646], [6.811, 3.658, 6.077], [9.683, 7.883, 10.871], [2.429, 9.867, 11.13], [4.859, 0.7, 7.031], [10.45, 4.034, 8.935], [3.097, 7.286, 11.528], [6.073, 2.953, 12.052], [3.263, 0.778, 7.465], [5.816, 3.372, 8.904], [3.302, 4.816, 10.617], [3.914, 7.117, 8.511], [10.159, 9.804, 7.349], [5.876, 1.57, 11.194], [6.037, 6.415, 6.526], [4.265, 3.652, 8.492], [10.461, 3.845, 12.044], [5.952, 1.936, 9.612], [1.561, 3.84, 8.848], [4.16, 6.124, 11.081], [0.844, 1.93, 6.192], [7.196, 6.24, 7.685], [6.655, 10.052, 5.334], [10.175, 5.834, 5.205], [1.719, 1.893, 11.18], [9.884, 5.195, 9.919], [2.39, 1.992, 6.755], [0.725, 8.051, 10.376], [2.9, 0.853, 10.694], [7.415, 8.677, 5.728], [9.104, 9.235, 11.547], [10.043, 2.703, 9.768], [3.124, 0.939, 9.082], [9.21, 0.554, 7.861], [8.287, 7.394, 8.103], [0.16, 2.406, 11.252], [6.299, 2.237, 5.47], [8.869, 8.301, 5.084], [2.299, 8.373, 10.555], [10.222, 1.77, 7.391], [7.97, 4.79, 11.913], [7.108, 0.528, 11.415], [6.452, 4.443, 11.549], [7.6, 8.695, 7.37], [8.941, 0.298, 9.435], [2.43, 9.941, 6.995], [9.523, 5.097, 11.52], [3.362, 6.199, 15.185], [5.994, 0.691, 14.163], [5.206, 2.518, 21.601], [5.878, 8.864, 26.013], [7.798, 4.656, 21.348], [3.591, 0.324, 20.09], [2.38, 8.867, 26.015], [9.389, -0.045, 22.394], [7.065, 6.946, 21.074], [8.3, 8.204, 20.063], [8.154, 0.626, 17.302], [4.124, 6.461, 24.01], [8.063, 2.717, 21.352], [4.542, 8.281, 20.494], [4.122, 2.463, 25.587], [9.376, 6.425, 25.972], [0.626, 9.186, 24.202], [2.376, 3.612, 26.024], [1.875, 7.866, 21.388], [5.874, 1.17, 25.958], [8.162, 2.488, 14.833], [2.376, 10.301, 24.481], [0.618, 1.215, 24.002], [5.878, 10.302, 24.485], [4.122, 1.211, 24.001], [3.01, 1.012, 17.777], [9.377, 10.305, 24.488], [9.378, 8.869, 26.019], [9.451, 5.168, 22.354], [4.127, 9.184, 24.196], [7.626, 1.214, 24.005], [4.128, 7.717, 25.591], [4.154, 10.091, 18.37], [7.669, 0.862, 21.858], [0.624, 2.463, 25.592], [-0.103, 4.848, 18.562], [5.871, 3.612, 26.014], [0.627, 6.214, 21.767], [5.255, 7.006, 21.822], [2.926, 7.27, 19.734], [7.629, 7.718, 25.592], [4.131, 5.824, 20.63], [5.874, 5.052, 24.491], [2.375, 5.053, 24.497], [1.932, 1.63, 19.475], [9.889, 9.728, 15.709], [0.627, 7.719, 25.597], [9.374, 1.173, 25.962], [5.832, 5.02, 22.31], [2.4, 10.31, 22.446], [7.693, 9.955, 20.396], [9.376, 5.055, 24.498], [7.63, 6.463, 24.01], [0.658, 9.607, 21.746], [0.386, 0.884, 17.641], [1.108, 5.592, 16.843], [7.627, 3.937, 24.204], [7.63, 9.186, 24.199], [2.245, 5.067, 22.357], [2.376, 6.424, 25.968], [5.87, -0.04, 22.367], [2.372, 1.17, 25.952], [0.625, 3.939, 24.21], [5.879, 6.422, 25.962], [3.861, 3.991, 21.534], [6.532, 5.726, 16.385], [4.122, 3.934, 24.199], [7.624, 2.466, 25.592], [9.374, 3.614, 26.024], [4.091, 0.886, 21.908], [2.612, 2.409, 21.313], [0.622, 6.466, 24.014], [5.24, 9.859, 16.548], [2.805, 5.357, 16.555], [7.607, 8.086, 15.644], [6.574, 4.047, 19.483], [9.152, 6.355, 17.243], [2.933, 8.579, 18.259], [9.184, 5.018, 14.568], [7.584, 6.96, 16.902], [3.349, 10.685, 14.631], [9.493, 8.885, 18.391], [4.924, 10.088, 14.818], [5.065, 8.611, 13.981], [5.811, 1.269, 18.923], [3.623, 5.912, 17.97], [8.941, 5.271, 19.785], [0.765, 0.221, 20.192], [9.614, 10.278, 17.278], [5.571, 3.227, 17.067], [0.859, 3.257, 19.049], [5.545, 6.442, 14.325], [9.398, 3.512, 15.315], [1.942, 1.545, 15.871], [9.868, 7.929, 21.27], [1.181, 5.979, 19.754], [3.054, 3.707, 16.308], [6.972, 7.698, 18.37], [9.353, 3.707, 17.072], [5.486, 2.956, 18.713], [3.878, 3.377, 19.301], [0.41, 2.841, 14.866]]}, "run_times": ["melt and quench of 2 cells with the learned potential PET-MAD, 64 runs (174 atoms): 2,402 to 5,936 s each on 4 vCPUs (AMD EPYC, Intel Xeon).", "r²SCAN relaxation, 128 runs (174 atoms): 200 to 1,229 s each on 16 vCPUs (AMD EPYC, Intel Xeon).", "HSE06 single point, 3 runs (174 atoms): 1,116 to 1,695 s each on 16 vCPUs (Intel Xeon)."]}